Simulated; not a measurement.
{"material": "amorphous Al₀.₈Zn₀.₂O₁.₄ on monolayer WS₂", "family": "amorphous insulators on monolayer channels", "design": {"channel": "WS2", "host": "Al", "guest": "Zn", "share": 0.2, "nitrogen": 0}, "what": "one periodic stack of amorphous Al₀.₈Zn₀.₂O₁.₄ and monolayer WS₂, with two interfaces", "formula": "Al48W12Zn12H8O88S24", "method": "A stack is periodic, with one perfect trigonal prismatic sheet of 12 formula units between the two faces of a film of the insulator. The film was melted and quenched alone by the learned potential PET-MAD, with every mass set to 25 u, and four hydrogens on each face, which extra anions balance (two H₂O in an oxide). Restraints kept it within 21 Å, the anions apart, and each hydrogen on an anion near its face. That potential, with D3's dispersion, laid the sheet on the film and set the stack's height. Then r²SCAN+rVV10 relaxed its atoms for up to about eight steps at Γ, and r²SCAN at one other k-point lined up the sheet and the film's middle by the potentials at their atoms. The insulator's edges are medians over 6 cells of the glass alone, which PET-MAD quenched and r²SCAN relaxed. They are from PBE0 with 1/ε∞ of exact exchange, in one snapshot of PET-MAD's zero-point and 300 K vibrations. The sheet is cut from the 2H crystal, as r²SCAN+rVV10 relaxes that. Its edges are the free sheet's in HSE06, each moved as spin–orbit coupling moves r²SCAN's. The code is our DFT code, but for the crystal, the spin–orbit shifts and the glass's ε∞, which are VASP's.", "check_against_measurements": {"summary": "This method failed its check, against 20 barriers for holes by photoemission on MoS₂ and WS₂ of one or more layers. A change of insulator was 1.31 eV off (root mean square), where 0.5 was allowed and predicting no change gives 1.28. The values were 1.0 eV off, and the worst, one each of TiO₂ and ZnO, 2.5 eV. Three changes of channel on silica were 0.95 eV off, against 0.57. Six conduction edges by internal photoemission were from 0.4 eV too low to 1.4 eV too high. These figures are from before hydrogen was tethered to the anions in the melt. The channel's gap, which the barrier for electrons subtracts, is unchecked, as are the density, the permittivity and the bonds.", "properties": {}}, "caveats": ["The barriers rest on the dipoles of the film's faces, which the potential and the assumed amount of hydrogen set, and the standard errors leave that out. The potential feels no long-range field, and nothing keeps a film unpolarised. So a stack's barriers are for the film's middle, between faces whose own can differ by 2 eV. An insulator that is grown on a sheet may meet it quite differently, and its screening of the sheet's gap isn't included.", "A stack has a gap if r²SCAN gives it over 0.3 eV at its one k-point. The others are averaged in, and the mean is unsound if they are the majority.", "By our own rule, a cell is partly crystallised if its cations' strongest Bragg peak is over half a perfect crystal's. Glassy ones have 0.15 to 0.4 of it, and some lie between.", "The hybrid's gaps of these glasses can miss those of real films by about 2 eV either way. Silica's is 9.9 eV against a measured 8.9 (Afanas'ev and Stesmans, 2000).", "The quick quench leaves defects in some films, such as molecules of water, or silicon with under four anions."], "against_photoemission": "This very pair wasn't compared. In the check's Al₂O₃ on monolayer WS₂, the barrier for holes is 0.32 eV above one group's measured value. This design may miss by another amount.", "this_stack": {"electron_barrier_ev": 0.412, "hole_barrier_ev": 3.95, "r2scan_gap_at_one_k_point_ev": 2.284}, "mean_of_all_stacks": {"electron_barrier_ev": 1.305, "hole_barrier_ev": 3.057, "percent_with_a_gap": 100.0}, "partly_crystallised": false, "strongest_bragg_peak_of_the_cations": 0.175, "closest_pair_across_without_hydrogen": {"atoms": "S–O", "angstrom": 3.03}, "hydrogens_on_no_anion": 0, "quench_ps": 13.8, "structure_from_learned_potential": {"lattice_angstrom": [[10.97, 0.0, 0.0], [-5.485, 9.5, 0.0], [0.0, 0.0, 28.45]], "sites_fractional": [["W", 0.1467, 0.6613, 0.058], ["S", 0.8148, 0.328, 0.0024], ["S", 0.8137, 0.3272, 0.1122], ["W", 0.3142, 0.9942, 0.0576], ["S", 0.9804, 0.6611, 0.003], ["S", 0.979, 0.6602, 0.1127], ["W", 0.1479, 0.1609, 0.0575], ["S", 0.8139, 0.8264, 0.003], ["S", 0.8135, 0.8286, 0.1121], ["W", 0.315, 0.4946, 0.0582], ["S", 0.9812, 0.1608, 0.0024], ["S", 0.9806, 0.1606, 0.1122], ["W", 0.4807, 0.8275, 0.058], ["S", 0.1483, 0.4946, 0.0036], ["S", 0.1467, 0.4941, 0.1126], ["W", 0.4807, 0.3267, 0.057], ["S", 0.1467, 0.9932, 0.0028], ["S", 0.1473, 0.9943, 0.1126], ["W", 0.6467, 0.6602, 0.0577], ["S", 0.3144, 0.3288, 0.0027], ["S", 0.3151, 0.3276, 0.1124], ["W", 0.8142, 0.9944, 0.0573], ["S", 0.4798, 0.6608, 0.0035], ["S", 0.4818, 0.6618, 0.113], ["W", 0.6474, 0.1603, 0.0571], ["S", 0.3135, 0.8265, 0.003], ["S", 0.3139, 0.8277, 0.1127], ["W", 0.8134, 0.4937, 0.0574], ["S", 0.4806, 0.1599, 0.0022], ["S", 0.4815, 0.1611, 0.1121], ["W", 0.9805, 0.8273, 0.058], ["S", 0.6479, 0.495, 0.0022], ["S", 0.6462, 0.4925, 0.1116], ["W", 0.9801, 0.3267, 0.0575], ["S", 0.647, 0.9924, 0.0024], ["S", 0.6484, 0.9948, 0.1123], ["Zn", 0.4583, 0.8872, 0.5558], ["Zn", 0.6038, 0.1904, 0.4097], ["Al", 0.6385, 0.6517, 0.779], ["Al", 0.0435, 0.7176, 0.3233], ["O", 0.544, 0.9864, 0.7703], ["O", 0.9956, 0.6184, 0.3786], ["O", 0.7879, 0.8126, 0.5399], ["O", 0.5934, 0.7549, 0.745], ["Al", 0.6089, 0.6976, 0.5272], ["O", 0.0732, 0.1341, 0.5624], ["Al", 0.0489, 0.9584, 0.688], ["Al", 0.1954, 0.1208, 0.7831], ["O", 0.0629, 0.9764, 0.8161], ["O", 0.9245, 0.4796, 0.8128], ["Al", 0.3174, 0.7842, 0.323], ["O", 0.3173, 0.7877, 0.6935], ["Al", 0.8446, 0.6799, 0.5242], ["Zn", 0.3962, 0.1164, 0.5185], ["O", 0.5932, 0.6176, 0.4711], ["O", 0.5072, 0.912, 0.3148], ["O", 0.0724, 0.8304, 0.7176], ["O", 0.3534, 0.801, 0.3881], ["Al", 0.4958, 0.1101, 0.7564], ["Al", 0.2604, 0.2896, 0.3353], ["O", 0.7699, 0.523, 0.4865], ["Al", 0.6383, 0.4116, 0.7298], ["Zn", 0.4945, 0.6089, 0.3068], ["Al", 0.6671, 0.7014, 0.415], ["Al", 0.6656, 0.9361, 0.7588], ["O", 0.4822, 0.404, 0.716], ["O", 0.1835, 0.4992, 0.8262], ["O", 0.8279, 0.5764, 0.5753], ["O", 0.6125, 0.671, 0.9166], ["O", 0.3351, 0.625, 0.3162], ["O", 0.216, 0.7885, 0.455], ["O", 0.1284, 0.3408, 0.478], ["Al", 0.6338, 0.6021, 0.8658], ["Al", 0.7963, 0.6949, 0.3281], ["Al", 0.931, 0.1197, 0.7442], ["O", 0.2444, 0.2853, 0.3976], ["O", 0.5652, 0.5449, 0.5616], ["O", 0.57, 0.7346, 0.376], ["Al", 0.7723, 0.0274, 0.6485], ["O", 0.4502, 0.5966, 0.2311], ["O", 0.6221, 0.289, 0.7749], ["O", 0.4494, 0.9758, 0.4997], ["O", 0.751, 0.752, 0.8265], ["Al", 0.852, 0.4092, 0.4844], ["O", 0.5375, 0.3184, 0.5231], ["O", 0.6775, 0.3398, 0.3604], ["Al", 0.9918, 0.5868, 0.5933], ["Zn", 0.8067, 0.1107, 0.4417], ["O", 0.5197, 0.3404, 0.628], ["O", 0.6948, 0.7227, 0.2886], ["O", 0.6954, 0.5894, 0.3763], ["O", 0.2304, 0.2821, 0.6551], ["Zn", 0.1353, 0.8647, 0.7841], ["O", 0.7927, 0.2035, 0.6525], ["O", 0.1299, 0.0136, 0.417], ["Al", 0.975, 0.935, 0.4529], ["O", 0.8289, 0.8418, 0.4201], ["Al", 0.9085, 0.3778, 0.6825], ["O", 0.389, 0.9432, 0.6096], ["O", 0.9444, 0.3842, 0.3244], ["O", 0.9186, 0.0451, 0.4834], ["O", 0.6451, 0.8558, 0.2184], ["O", 0.1134, 0.6569, 0.546], ["O", 0.174, 0.7368, 0.8162], ["Zn", 0.0789, 0.4808, 0.7648], ["Al", 0.6268, 0.4112, 0.5757], ["Al", 0.1389, 0.9713, 0.3575], ["O", 0.2363, 0.2919, 0.7887], ["O", 0.4268, 0.5563, 0.6439], ["O", 0.9456, 0.0128, 0.6485], ["O", 0.5076, 0.1067, 0.6898], ["Al", 0.114, 0.1342, 0.6219], ["O", 0.9694, 0.8431, 0.3329], ["Al", 0.1319, 0.7204, 0.6905], ["O", 0.4935, 0.5526, 0.8193], ["Zn", 0.9851, 0.0136, 0.2894], ["O", 0.8514, 0.075, 0.3011], ["O", 0.1615, 0.5015, 0.3907], ["O", 0.9896, 0.296, 0.7262], ["Zn", 0.1965, 0.3349, 0.7172], ["O", 0.8721, 0.9547, 0.894], ["Al", 0.854, 0.4634, 0.3463], ["Al", 0.1515, 0.504, 0.325], ["O", 0.4426, 0.4018, 0.3274], ["O", 0.3183, 0.065, 0.7718], ["Al", 0.4577, 0.9346, 0.6649], ["O", 0.1741, 0.0161, 0.6402], ["O", 0.2594, 0.4254, 0.5565], ["O", 0.7424, 0.386, 0.688], ["O", 0.1363, 0.3328, 0.3143], ["O", 0.7823, 0.0178, 0.7113], ["O", 0.9571, 0.2048, 0.3936], ["O", 0.215, 0.9458, 0.5463], ["O", 0.862, 0.5896, 0.3049], ["Al", 0.9495, 0.2294, 0.3327], ["O", 0.806, 0.0795, 0.581], ["Al", 0.1261, 0.629, 0.4189], ["Al", 0.8877, 0.9285, 0.8353], ["O", 0.2135, 0.8769, 0.3338], ["O", 0.4759, 0.7207, 0.5514], ["Al", 0.4111, 0.5554, 0.5831], ["Al", 0.8894, 0.0139, 0.5438], ["Al", 0.1444, 0.7992, 0.5082], ["Al", 0.8339, 0.2663, 0.5894], ["Al", 0.0779, 0.5664, 0.848], ["Al", 0.746, 0.7774, 0.2285], ["O", 0.9659, 0.4344, 0.6223], ["O", 0.7288, 0.5585, 0.7658], ["Al", 0.3053, 0.1844, 0.4314], ["Al", 0.6191, 0.2484, 0.6503], ["O", 0.4971, 0.354, 0.4261], ["O", 0.0305, 0.5475, 0.7091], ["O", 0.0637, 0.5858, 0.9064], ["O", 0.0917, 0.7387, 0.6305], ["Al", 0.3155, 0.4738, 0.8003], ["Al", 0.1896, 0.2707, 0.5209], ["Zn", 0.6615, 0.9529, 0.2735], ["Al", 0.5663, 0.4115, 0.3686], ["O", 0.5985, 0.9977, 0.4162], ["Al", 0.2155, 0.9081, 0.6053], ["O", 0.9903, 0.8082, 0.4928], ["O", 0.9309, 0.9129, 0.2309], ["Al", 0.5339, 0.8674, 0.3729], ["O", 0.7541, 0.6491, 0.1964], ["O", 0.3964, 0.0858, 0.42], ["Al", 0.5824, 0.4423, 0.4778], ["O", 0.1735, 0.1107, 0.3194], ["O", 0.7556, 0.2581, 0.4526], ["Al", 0.1212, 0.3379, 0.4172], ["O", 0.6839, 0.4778, 0.8616], ["Zn", 0.1106, 0.4791, 0.5191], ["Al", 0.4187, 0.3951, 0.6602], ["Al", 0.3943, 0.9259, 0.4386], ["O", 0.2756, 0.1952, 0.4915], ["O", 0.1432, 0.6508, 0.2979], ["O", 0.8334, 0.02, 0.7946], ["Al", 0.7498, 0.4452, 0.8121], ["O", 0.59, 0.901, 0.6484], ["Zn", 0.4265, 0.6741, 0.6995], ["O", 0.6773, 0.2774, 0.591], ["O", 0.0205, 0.5232, 0.4643], ["O", 0.0741, 0.0855, 0.7322], ["O", 0.2924, 0.5243, 0.7418], ["O", 0.9053, 0.3582, 0.5363], ["H", 0.9935, 0.8902, 0.2144], ["H", 0.508, 0.7006, 0.2223], ["H", 0.6876, 0.5521, 0.2022], ["H", 0.3532, 0.5718, 0.2278], ["H", 0.1117, 0.5606, 0.9292], ["H", 0.6786, 0.7707, 0.9192], ["H", 0.2747, 0.7748, 0.8165], ["H", 0.9389, 0.0317, 0.9128]]}, "structure_after_r2scan": {"lattice_angstrom": [[10.97, 0.0, 0.0], [-5.485, 9.5, 0.0], [0.0, 0.0, 28.45]], "sites_fractional": [["W", 0.0856, 0.6427, 0.0603], ["S", 0.7527, 0.3092, 0.0054], ["S", 0.7519, 0.309, 0.1158], ["W", 0.2526, 0.9755, 0.0606], ["S", 0.9186, 0.6425, 0.0051], ["S", 0.9197, 0.6419, 0.1156], ["W", 0.0854, 0.1424, 0.0609], ["S", 0.7527, 0.8092, 0.0058], ["S", 0.7526, 0.8093, 0.1156], ["W", 0.2528, 0.4759, 0.0606], ["S", 0.9189, 0.1421, 0.0056], ["S", 0.9187, 0.1422, 0.1161], ["W", 0.419, 0.8092, 0.0605], ["S", 0.0854, 0.4748, 0.0058], ["S", 0.0858, 0.4761, 0.1157], ["W", 0.4186, 0.3084, 0.0602], ["S", 0.0855, 0.9757, 0.0056], ["S", 0.0858, 0.9753, 0.1159], ["W", 0.5855, 0.6423, 0.0606], ["S", 0.2516, 0.3087, 0.0054], ["S", 0.2529, 0.3092, 0.1158], ["W", 0.7524, 0.9758, 0.0608], ["S", 0.419, 0.6424, 0.0054], ["S", 0.419, 0.643, 0.1156], ["W", 0.5857, 0.1423, 0.0604], ["S", 0.2526, 0.8093, 0.0053], ["S", 0.2522, 0.8087, 0.1157], ["W", 0.7525, 0.4759, 0.0605], ["S", 0.4189, 0.1417, 0.0052], ["S", 0.4193, 0.1424, 0.1156], ["W", 0.9189, 0.8083, 0.0607], ["S", 0.5857, 0.4761, 0.0051], ["S", 0.5843, 0.4741, 0.115], ["W", 0.9186, 0.3085, 0.0608], ["S", 0.586, 0.9755, 0.0053], ["S", 0.5855, 0.9759, 0.1158], ["Zn", 0.5196, 0.9244, 0.5673], ["Zn", 0.6356, 0.184, 0.4078], ["Al", 0.6269, 0.6396, 0.7723], ["Al", 0.0652, 0.7123, 0.3211], ["O", 0.5456, 0.9926, 0.7685], ["O", 0.0235, 0.6169, 0.377], ["O", 0.8299, 0.8593, 0.5509], ["O", 0.5884, 0.7568, 0.7419], ["Al", 0.6649, 0.725, 0.541], ["O", 0.1046, 0.1673, 0.5645], ["Al", 0.0548, 0.9687, 0.6859], ["Al", 0.193, 0.1213, 0.7823], ["O", 0.0588, 0.9729, 0.8132], ["O", 0.9283, 0.483, 0.813], ["Al", 0.3339, 0.7685, 0.3191], ["O", 0.3264, 0.7992, 0.6903], ["Al", 0.8567, 0.6405, 0.5048], ["Zn", 0.4078, 0.1311, 0.5263], ["O", 0.689, 0.6369, 0.4847], ["O", 0.526, 0.887, 0.3242], ["O", 0.0772, 0.8382, 0.7145], ["O", 0.3277, 0.7531, 0.3824], ["Al", 0.4999, 0.119, 0.7558], ["Al", 0.2834, 0.2855, 0.3327], ["O", 0.7908, 0.4788, 0.4737], ["Al", 0.6578, 0.4298, 0.7288], ["Zn", 0.5058, 0.5845, 0.295], ["Al", 0.6968, 0.7132, 0.4231], ["Al", 0.6635, 0.9369, 0.7568], ["O", 0.5224, 0.4669, 0.7178], ["O", 0.1797, 0.4975, 0.8284], ["O", 0.8388, 0.5789, 0.5641], ["O", 0.5907, 0.6686, 0.9122], ["O", 0.3552, 0.6105, 0.3097], ["O", 0.2673, 0.807, 0.4599], ["O", 0.1507, 0.3473, 0.4746], ["Al", 0.6293, 0.6091, 0.8622], ["Al", 0.8191, 0.6959, 0.3293], ["Al", 0.9261, 0.1197, 0.7392], ["O", 0.2675, 0.2805, 0.3948], ["O", 0.5899, 0.5672, 0.5738], ["O", 0.545, 0.7043, 0.4086], ["Al", 0.7858, 0.048, 0.6439], ["O", 0.4644, 0.5775, 0.2233], ["O", 0.6247, 0.2997, 0.7732], ["O", 0.4929, 0.016, 0.5137], ["O", 0.7388, 0.7538, 0.8211], ["Al", 0.8941, 0.3922, 0.4754], ["O", 0.546, 0.3402, 0.5281], ["O", 0.7016, 0.3497, 0.3651], ["Al", 0.0009, 0.5982, 0.5893], ["Zn", 0.8447, 0.0853, 0.4371], ["O", 0.5397, 0.3587, 0.6335], ["O", 0.7106, 0.7222, 0.2921], ["O", 0.7191, 0.6066, 0.3799], ["O", 0.2557, 0.2984, 0.6591], ["Zn", 0.1339, 0.8648, 0.7819], ["O", 0.8026, 0.2205, 0.6513], ["O", 0.1581, 0.0105, 0.4153], ["Al", 0.0022, 0.9413, 0.4511], ["O", 0.8441, 0.8764, 0.4201], ["Al", 0.9231, 0.3921, 0.6805], ["O", 0.3881, 0.9626, 0.6093], ["O", 0.9582, 0.3717, 0.3233], ["O", 0.9677, 0.0592, 0.4848], ["O", 0.6517, 0.8415, 0.2222], ["O", 0.1252, 0.6633, 0.5441], ["O", 0.1775, 0.7387, 0.8129], ["Zn", 0.0774, 0.4846, 0.7657], ["Al", 0.6418, 0.43, 0.5793], ["Al", 0.1667, 0.9678, 0.3552], ["O", 0.2356, 0.2931, 0.7879], ["O", 0.427, 0.5743, 0.6443], ["O", 0.9615, 0.0417, 0.6487], ["O", 0.521, 0.1219, 0.6897], ["Al", 0.1348, 0.1583, 0.6238], ["O", 0.9922, 0.8407, 0.334], ["Al", 0.1392, 0.7303, 0.6874], ["O", 0.4897, 0.5489, 0.8161], ["Zn", 0.0127, 0.0104, 0.2872], ["O", 0.8728, 0.0634, 0.2994], ["O", 0.1751, 0.4847, 0.3857], ["O", 0.9909, 0.2997, 0.7238], ["Zn", 0.1962, 0.3381, 0.7182], ["O", 0.8699, 0.9572, 0.8892], ["Al", 0.8791, 0.4608, 0.347], ["Al", 0.1701, 0.4926, 0.3215], ["O", 0.4683, 0.4004, 0.3262], ["O", 0.3201, 0.0716, 0.7697], ["Al", 0.4624, 0.9523, 0.6623], ["O", 0.1784, 0.0261, 0.6384], ["O", 0.2868, 0.4514, 0.5519], ["O", 0.7607, 0.4031, 0.6879], ["O", 0.1561, 0.3229, 0.3095], ["O", 0.7734, 0.0174, 0.7067], ["O", 0.9879, 0.1892, 0.389], ["O", 0.2118, 0.9498, 0.5424], ["O", 0.8785, 0.5856, 0.3065], ["Al", 0.9706, 0.2199, 0.3296], ["O", 0.8328, 0.108, 0.5795], ["Al", 0.1693, 0.6347, 0.4137], ["Al", 0.8814, 0.9258, 0.8308], ["O", 0.2364, 0.8731, 0.3274], ["O", 0.5163, 0.7448, 0.5512], ["Al", 0.4322, 0.5805, 0.5826], ["Al", 0.9239, 0.0419, 0.5452], ["Al", 0.1613, 0.803, 0.5055], ["Al", 0.8511, 0.2844, 0.5862], ["Al", 0.0818, 0.5746, 0.8485], ["Al", 0.7588, 0.7688, 0.2297], ["O", 0.9775, 0.4492, 0.6197], ["O", 0.7483, 0.5716, 0.7666], ["Al", 0.3294, 0.1899, 0.4322], ["Al", 0.641, 0.2612, 0.6505], ["O", 0.514, 0.37, 0.4269], ["O", 0.0463, 0.5582, 0.7074], ["O", 0.0792, 0.6209, 0.9048], ["O", 0.094, 0.7474, 0.6278], ["Al", 0.3104, 0.4733, 0.8017], ["Al", 0.215, 0.2878, 0.5191], ["Zn", 0.676, 0.9296, 0.2811], ["Al", 0.5912, 0.4245, 0.3708], ["O", 0.5825, 0.9744, 0.4219], ["Al", 0.2149, 0.9172, 0.6019], ["O", 0.0003, 0.7916, 0.4822], ["O", 0.9454, 0.893, 0.2324], ["Al", 0.5114, 0.8263, 0.3844], ["O", 0.7495, 0.6265, 0.2019], ["O", 0.4338, 0.1052, 0.4277], ["Al", 0.6112, 0.4329, 0.4772], ["O", 0.2011, 0.107, 0.3169], ["O", 0.8028, 0.238, 0.4436], ["Al", 0.1432, 0.3306, 0.4142], ["O", 0.686, 0.4885, 0.8609], ["Zn", 0.1455, 0.4977, 0.5182], ["Al", 0.4419, 0.4258, 0.6624], ["Al", 0.4373, 0.9596, 0.4557], ["O", 0.2945, 0.2022, 0.4917], ["O", 0.1586, 0.6378, 0.2952], ["O", 0.8328, 0.022, 0.79], ["Al", 0.7557, 0.4558, 0.8127], ["O", 0.5996, 0.9377, 0.6344], ["Zn", 0.414, 0.6751, 0.702], ["O", 0.6935, 0.2959, 0.5904], ["O", 0.0606, 0.5352, 0.4611], ["O", 0.0743, 0.0904, 0.731], ["O", 0.2859, 0.5259, 0.7436], ["O", 0.9327, 0.3635, 0.5326], ["H", 0.0029, 0.9064, 0.2051], ["H", 0.5198, 0.6847, 0.218], ["H", 0.6603, 0.5445, 0.1956], ["H", 0.3664, 0.5493, 0.2196], ["H", 0.0644, 0.5609, 0.9313], ["H", 0.6549, 0.7668, 0.9184], ["H", 0.2787, 0.7824, 0.8156], ["H", 0.9456, 0.0249, 0.9081]]}, "definitions": "The barrier for holes is the channel's valence edge less the insulator's, and that for electrons is the insulator's conduction edge less the channel's. By our own rule, the glass's valence edge passes over one filled level for every 20 anions, which in oxides usually puts it 0.2 to 0.7 eV under the highest, and with nitrogen can put it further. Its conduction edge passes over up to as many empty levels that are spread over fewer than ten atoms.", "run_times": ["r²SCAN and HSE06 on the channel in our DFT code, 2 runs (3 to 12 atoms): 22 to 28 s each on 16 vCPUs (AMD EPYC, Intel Xeon).", "melt, quench and vibrations of the glass with PET-MAD, 6 runs (132 atoms): 2,350 to 3,470 s each on 4 vCPUs (AMD EPYC).", "r²SCAN relaxation of the glass in our DFT code, 6 runs (132 atoms): 108 to 522 s each on 16 vCPUs (AMD EPYC, Intel Xeon).", "levels of the glass in our DFT code, once with HSE06 and twice with dielectric-dependent PBE0, 6 runs (132 atoms): 245 to 534 s each on 16 vCPUs (AMD EPYC, Intel Xeon).", "melt and quench of the film with PET-MAD, 16 runs (156 atoms): 2,107 to 2,993 s each on 4 vCPUs (AMD EPYC).", "relaxation of the sheet on the film with PET-MAD and D3, 16 runs (192 atoms): 374 to 849 s each on 4 vCPUs (AMD EPYC).", "r²SCAN+rVV10 relaxation of the stack in our DFT code, 16 runs (192 atoms): 47 to 209 s each on 16 vCPUs (AMD EPYC, Intel Xeon)."]}